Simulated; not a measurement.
{"series": "Permittivity and gap: anatase TiO₂ with 1 In for Ti and 1 M for Ti in 16 formula units, in the lowest arrangement found, stress-free", "what_changes": "M", "about": "These values are gathered from the members' own records, and the series may have further members that aren't given here. A pair of members is compared in the methods that have both. The methods disagree on it if two put it in opposite orders, each by more than any stated margin, and it's otherwise too close to tell if one is within that margin. Signs are counted likewise. A percentage is null where the mean size is within the margin. Agreement between methods doesn't show that they're right.", "quantities": [{"quantity": "1000 over the mean static permittivity", "methods_and_checks": ["DFT in VASP at 0 K, in small ordered cells, from structures that the learned potential PET-MAD proposed. Each functional has its own relaxations. A ferroelectric cell's permittivity is that of one frozen domain. So a dopant or strain that makes it more polar can lower it here, and yet raise it at room temperature, by bringing the Curie point nearer. No such permittivity has a check against measurements. Of the checks against measurements that bear on such cells, r²SCAN+rVV10 passed 1 and missed 3, as the members' records say. It missed the check of changes with doping and alloying. A doped cell is one arrangement in one shape of cell, either of which can decide the sign of a change."], "members": [{"member": "P", "note": "As the cell repeats, its added In and P atoms form endless rows of sites under 4 Å apart. By formal charges, its ions' shifts give a polarisation in µC/cm² of 9.2 in r²SCAN+rVV10, 9.1 in PBEsol and 8.5 in the LDA. Its own record lists a doubt.", "r²SCAN+rVV10": 17.6, "PBEsol": 17.2, "LDA": 16.3}, {"member": "Sb", "note": "By formal charges, its ions' shifts give a polarisation in µC/cm² of 1.3 in r²SCAN+rVV10, 1.6 in PBEsol and 1.1 in the LDA. Its own record lists a doubt.", "r²SCAN+rVV10": 18.7, "PBEsol": 19.6, "LDA": 14.6}, {"member": "Ta", "note": "As the cell repeats, its added In and Ta atoms form endless rows of sites under 4 Å apart. By formal charges, its ions' shifts give a polarisation in µC/cm² of 0.8 in r²SCAN+rVV10, 1.2 in PBEsol and 0.3 in the LDA. Its own record lists a doubt.", "r²SCAN+rVV10": 16.9, "PBEsol": 17.5, "LDA": 15.8}, {"member": "V", "note": "By formal charges, its ions' shifts give a polarisation in µC/cm² of 5.5 in r²SCAN+rVV10, 5.7 in PBEsol and 5.3 in the LDA. Its own record lists a doubt.", "r²SCAN+rVV10": 17.7, "PBEsol": 11.9, "LDA": 20.9}], "agreement": {"margin": 0.4, "all methods": {"on_each_member's_sign": {"agree": 4, "disagree": 0}, "on_each_pair's_order": {"agree": 0, "disagree": 5, "too_close_to_tell": 1}}, "PBEsol against r²SCAN+rVV10": {"on_each_member's_sign": {"agree": 4, "disagree": 0}, "on_each_pair's_order": {"agree": 3, "disagree": 1, "too_close_to_tell": 2}, "mean_difference": -1.17, "mean_absolute_difference_as_percent_of_the_mean_size": 10.9, "mean_absolute_difference_in_changes_between_members_as_percent_of_their_mean_size": 383.6}, "LDA against r²SCAN+rVV10": {"on_each_member's_sign": {"agree": 4, "disagree": 0}, "on_each_pair's_order": {"agree": 2, "disagree": 3, "too_close_to_tell": 1}, "mean_difference": -0.825, "mean_absolute_difference_as_percent_of_the_mean_size": 13.7, "mean_absolute_difference_in_changes_between_members_as_percent_of_their_mean_size": 401.8}}}, {"quantity": "the permittivity between fields of ±1 MV/cm along the most polarisable axis", "methods_and_checks": ["DFT in VASP at 0 K, in small ordered cells, from structures that the learned potential PET-MAD proposed. Each functional has its own relaxations. Of the checks against measurements that bear on such cells, r²SCAN+rVV10 passed none and missed 1, as the members' records say. A doped cell is one arrangement in one shape of cell, either of which can decide the sign of a change."], "members": [{"member": "P", "note": "As the cell repeats, its added In and P atoms form endless rows of sites under 4 Å apart. Its own record lists a doubt.", "r²SCAN+rVV10": 63.8, "PBEsol": 65.5, "LDA": 55.2}, {"member": "Sb", "note": "The field switches it in PBEsol. Its own record lists a doubt.", "r²SCAN+rVV10": 73.3, "PBEsol": 80.1, "LDA": 65.1}, {"member": "Ta", "note": "As the cell repeats, its added In and Ta atoms form endless rows of sites under 4 Å apart. Its own record lists a doubt.", "r²SCAN+rVV10": 63.0, "PBEsol": 69.5, "LDA": 56.2}, {"member": "V", "note": "The field switches it in the LDA. Its own record lists a doubt.", "r²SCAN+rVV10": 67.5, "PBEsol": 74.2, "LDA": 98.1}], "agreement": {"margin": 2.0, "all methods": {"on_each_member's_sign": {"agree": 4, "disagree": 0}, "on_each_pair's_order": {"agree": 4, "disagree": 1, "too_close_to_tell": 1}}, "PBEsol against r²SCAN+rVV10": {"on_each_member's_sign": {"agree": 4, "disagree": 0}, "on_each_pair's_order": {"agree": 5, "disagree": 0, "too_close_to_tell": 1}, "mean_difference": 5.43, "mean_absolute_difference_as_percent_of_the_mean_size": 8.1, "mean_absolute_difference_in_changes_between_members_as_percent_of_their_mean_size": 44.8}, "LDA against r²SCAN+rVV10": {"on_each_member's_sign": {"agree": 4, "disagree": 0}, "on_each_pair's_order": {"agree": 4, "disagree": 1, "too_close_to_tell": 1}, "mean_difference": 1.75, "mean_absolute_difference_as_percent_of_the_mean_size": 20.3, "mean_absolute_difference_in_changes_between_members_as_percent_of_their_mean_size": 343.9}}}, {"quantity": "the gap, in eV", "methods_and_checks": ["DFT in VASP at 0 K, in small ordered cells, from structures that the learned potential PET-MAD proposed. Each functional has its own relaxations, but for the hybrids and any G₀W₀, which are on the r²SCAN+rVV10 structures. Of the checks against measurements that bear on such cells, HSE06 passed 1 and missed none, as the members' records say. A doped cell is one arrangement in one shape of cell, either of which can decide the sign of a change."], "members": [{"member": "P", "note": "As the cell repeats, its added In and P atoms form endless rows of sites under 4 Å apart. Its own record lists a doubt.", "r²SCAN+rVV10": 2.51, "PBEsol": 2.13, "LDA": 2.09, "HSE06": 3.66, "dielectric-dependent hybrid": 3.6}, {"member": "Sb", "note": "Its own record lists a doubt.", "r²SCAN+rVV10": 2.62, "PBEsol": 2.23, "LDA": 2.19, "HSE06": 3.77, "dielectric-dependent hybrid": 3.69}, {"member": "Ta", "note": "As the cell repeats, its added In and Ta atoms form endless rows of sites under 4 Å apart. Its own record lists a doubt.", "r²SCAN+rVV10": 2.54, "PBEsol": 2.16, "LDA": 2.13, "HSE06": 3.69, "dielectric-dependent hybrid": 3.58}, {"member": "V", "note": "Its own record lists a doubt.", "r²SCAN+rVV10": 2.33, "PBEsol": 2.04, "LDA": 1.96, "HSE06": 3.48, "dielectric-dependent hybrid": 3.38}], "agreement": {"margin": 0.02, "all methods": {"on_each_member's_sign": {"agree": 4, "disagree": 0}, "on_each_pair's_order": {"agree": 5, "disagree": 0, "too_close_to_tell": 1}}, "PBEsol against r²SCAN+rVV10": {"on_each_member's_sign": {"agree": 4, "disagree": 0}, "on_each_pair's_order": {"agree": 6, "disagree": 0}, "mean_difference": -0.36, "mean_absolute_difference_as_percent_of_the_mean_size": 14.4, "mean_absolute_difference_in_changes_between_members_as_percent_of_their_mean_size": 33.3}, "LDA against r²SCAN+rVV10": {"on_each_member's_sign": {"agree": 4, "disagree": 0}, "on_each_pair's_order": {"agree": 6, "disagree": 0}, "mean_difference": -0.408, "mean_absolute_difference_as_percent_of_the_mean_size": 16.3, "mean_absolute_difference_in_changes_between_members_as_percent_of_their_mean_size": 21.1}, "HSE06 against r²SCAN+rVV10": {"on_each_member's_sign": {"agree": 4, "disagree": 0}, "on_each_pair's_order": {"agree": 6, "disagree": 0}, "mean_difference": 1.15, "mean_absolute_difference_as_percent_of_the_mean_size": 46.0, "mean_absolute_difference_in_changes_between_members_as_percent_of_their_mean_size": 0.0}, "dielectric-dependent hybrid against r²SCAN+rVV10": {"on_each_member's_sign": {"agree": 4, "disagree": 0}, "on_each_pair's_order": {"agree": 5, "disagree": 0, "too_close_to_tell": 1}, "mean_difference": 1.06, "mean_absolute_difference_as_percent_of_the_mean_size": 42.5, "mean_absolute_difference_in_changes_between_members_as_percent_of_their_mean_size": 18.9}}}]}